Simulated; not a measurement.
{"formula": "Rb2PuTe3", "space_group": "C2/m", "property": "relaxed structure and formation energy", "method": {"name": "r²SCAN+rVV10", "program": "dft", "known_error": "On compounds of Pa to Cm in our tests, with or without rVV10, it missed over 50 measured formation enthalpies by 0.07 to 0.08 eV per atom and 147 volumes by 2.2% on average."}, "notes": ["A learned potential took the relaxation's first steps, and DFT finished it. No distortion of lower symmetry was looked for, except any that an order of spins or orbitals brings, so the crystal may be unstable against one.", "The values with spin–orbit coupling rest on a further run, with no atom moved and the spins started along c. All the others leave it out. With Pa to Cm we haven't tested the coupling's effect on the formation energy against measurement, and it can differ much between functionals and between programs.", "The hull is built from a list of measured and predicted phases of these elements, in the same method. Most of those were relaxed by a learned potential and then loosely by DFT, which in a few left the potential's cell as it was.", "In our tests the cohesive energies of Th to Cm missed by up to 1 eV per atom.", "The density takes Pu's mass number as 244.", "A label such as Rb1 counts that element's sites, in the structure's order.", "The formation energy is relative to bcc Rb, distorted δ-Pu (not its usual form, antiferromagnetic in r²SCAN+rVV10, unlike the real metal) and trigonal Te.", "Our list of phases has no other structure of this formula, so none was compared.", "A partly filled 5f shell has several states in r²SCAN, and a calculation can end in one that is up to 0.1 eV per atom above the lowest, with another gap and another ranking of the magnetic orders.", "The moments on plutonium are the spins alone, without the orbital moment, which opposes the spin and is usually as large or larger. The real moments on plutonium, and their order, may be quite different, or they may vanish. With five 5f electrons plutonium's real moment is about 1 μB at most, and with six it is zero, so a larger spin here doesn't mean a larger real moment.", "Plutonium has no stable isotope, so this crystal is radioactive.", "Its gap is called direct or indirect in the zone of the magnetic cell, which is twice as large as the crystal's primitive cell and folds its bands.", "Its band edges weren't searched for again with spin–orbit coupling, so its gap with that may be too wide. Its two gaps alone don't show whether spin–orbit coupling has inverted the bands.", "With spin–orbit coupling a gap in r²SCAN+rVV10 is usually too narrow, unless the bands are inverted, so it needn't be nearer the real one than the gap without.", "r²SCAN+rVV10 can choose the wrong magnetic order, or give one to a crystal that really has none."], "caution": "Some of these results are doubtful; see the notes after them.", "values": {"formation_energy_eV_per_atom": -1.251, "energy_above_hull_meV_per_atom": 62, "cohesive_energy_eV_per_atom": 3.4, "band_gap_eV": 0.36, "gap_is_direct": true, "least_direct_gap_eV": 0.36, "density_g_per_cm3": 5.48, "volume_Å3_per_atom": 40.3, "magnetic_order": "antiferromagnetic", "kind_of_order_is_decided_in_this_method": true, "net_moment_μB_per_formula_unit": 0.0, "formation_energy_with_spin_orbit_eV_per_atom": -1.258, "band_gap_with_spin_orbit_eV": 0.2, "dimensions_of_bonding": 3, "is_polar": false, "nearest_neighbours_Å": {"Pu–Te": 3.08, "Rb–Te": 3.47}, "neighbours": {"Rb1": "6 Te (2 at 3.47 and 4 at 3.80 Å) [RbTe₆ octahedron, angles 76 to 104°]", "Rb2": "6 Te (2 at 3.49 and 4 at 3.55 Å) [RbTe₆ octahedron, angles 81 to 99°]", "Rb3": "6 Te (2 at 3.53, 2 at 3.68 and 2 at 3.84 Å) [RbTe₆ octahedron, angles 74 to 109°]", "Pu": "6 Te (2 at 3.08 and 4 at 3.09 Å) [PuTe₆ octahedron, angles 78 to 97°]", "Te1": "2 Pu at 3.09 Å (102° apart) and 4 Rb (1 at 3.47, 1 at 3.49 and 2 at 3.68 Å)", "Te2": "2 Pu at 3.08 and 3.09 Å (99° apart) and 4 Rb at 3.53 to 3.84 Å"}, "lowest_mixture_of_other_formulas": [{"formula": "RbPuTe2", "space_group": "R-3m", "share_of_atoms": 0.667, "formation_energy_eV_per_atom": -1.453, "structure_is_by_analogy": true}, {"formula": "Rb2Te2", "space_group": "Pbam", "share_of_atoms": 0.333, "formation_energy_eV_per_atom": -1.033, "structure_is_from": "the Materials Project"}], "energy_above_that_mixture_meV_per_atom": 62}, "structure": {"cell": {"a": 8.146, "b": 14.274, "c": 8.779, "beta": 108.64}, "sites": [["Rb", "2a", 0, 0, 0], ["Rb", "2d", 0, 0.5, 0.5], ["Rb", "4g", 0, 0.3499, 0], ["Pu", "4h", 0, 0.1684, 0.5], ["Te", "4i", 0.193, 0, 0.7002], ["Te", "8j", 0.2409, 0.1885, 0.2916]], "relaxed_in": "r²SCAN+rVV10", "before_relaxation": {"source": "a guess, made by putting other elements into another crystal's structure, and relaxing or resizing it with learned potentials", "space_group": "C2/m", "cell": {"a": 8.225, "b": 14.24, "c": 9.012, "beta": 108.08}, "sites": [["Rb", "2a", 0, 0, 0], ["Rb", "2d", 0, 0.5, 0.5], ["Rb", "4g", 0, 0.3493, 0], ["Pu", "4h", 0, 0.1677, 0.5], ["Te", "4i", 0.1902, 0, 0.7015], ["Te", "8j", 0.2378, 0.1909, 0.2923]]}}, "notes_on_the_results": {"notes": ["Through its 6 Te, Pu shares edges with 3 Pu. That count leaves out Rb.", "The relaxed crystal is itself among the listed phases, one built by analogy with a form of Rb₂UTe₃.", "In r²SCAN+rVV10, a gap as narrow as this crystal's is often half the real one, or less.", "A run with spin–orbit coupling can settle in several states, so it was started both afresh and from the saved density of a run without the coupling. The start from the density gives the values with the coupling, since it ended 10 meV per Pu atom below the fresh start, which had a gap of 0.16 eV. These starts can't rule out a still lower state. Each run that read the density was on the DFT code, and its time includes a repeat of the run that saved it."]}, "run_times": {"relaxation_and_ground_state": ["The learned potential PET-OMat, first guess at the structure, which DFT may not use (12 atoms): 8 s on 4 vCPUs (Intel Xeon).", "r²SCAN+rVV10 single point (12 atoms, 3×3×3 k-mesh, spin-polarised): 3.8 min on 4 vCPUs (Intel Xeon).", "r²SCAN+rVV10 single point, 14 runs (spin-polarised): from 25 s (12 atoms, 36 k-points, light settings) to 11 min (48 atoms, 16 k-points, light settings) on 16 vCPUs, summing to 31 min.", "r²SCAN+rVV10 relaxation, 3 runs (spin-polarised): from 3.9 min (24 atoms, 50 k-points, 2 steps) to 5.0 min (12 atoms, 100 k-points, 2 steps) on 16 vCPUs (Intel Xeon), summing to 14 min.", "r²SCAN+rVV10 single point with band energies, 3 runs (24 atoms, spin-polarised): from 2.3 min (12 k-points, bands at 11 k-points) to 5.8 min (50 k-points, bands at 41 k-points) on 16 vCPUs, summing to 10 min.", "r²SCAN+rVV10+SOC single point with band energies, 2 runs (24 atoms, 12 k-points, bands at 11 k-points): 7.5 to 15 min each on 16 vCPUs.", "Together these used 21 vCPU-hours."]}}